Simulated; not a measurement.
{"formula": "KAgPu2Cl8", "space_group": "P2/m", "property": "orbital make-up of the electronic states", "method": {"name": "r²SCAN+U (U = 1 eV on Pu), with Löwdin's projections of the states", "program": "dft", "known_error": "We haven't tested it with a U on an f shell, and without a U another choice of orbitals often changes a share by 10 to 60% of itself, and typically moves a centre by 0.1 eV, or by 0.3 for an early metal's d and 0.7 for a metal's p."}, "notes": ["The DFT code projects the states on free atoms' orbitals, made orthogonal by Löwdin's method, and our own script averages over energy, so counts and shares are approximate.", "A shell's centre is the mean energy of the middle 80% of its filled states, over all its element's atoms, and its marks are the means around their 10% and 90% points. Its count includes its share of the bonds, so a formally empty shell has one too.", "Energies are from the valence-band top, and states are counted down to −12 eV, or −17 for K 3p, Pu 6d and Cl 3p. A shell may have gaps between its marks, so its centre is a mean and needn't be a level. Weight in a distant band can pull a mark far out, and the centre too.", "The U lowers the filled states of the shell that it acts on and raises the empty ones, so these figures depend on its size.", "In reality the 5f states of Pu are much changed by spin–orbit coupling and by correlation, which are left out, so their figures are only a rough guide.", "The shares of the highest filled and the lowest empty state are means over any states that are degenerate with them. Those within 0.3 eV can differ, since a flatter band nearby can outweigh that state.", "The rest of the states lies in shells that aren't named, such as most elements' outer s, or in no orbital, as between the atoms. Most metals' empty p shells aren't projected on, so their neighbours' counts and shares take in part of that weight.", "The d shell of Pu is wide enough to take in part of the neighbours' states, so its weight in the filled states can be too high.", "The remaining notes are on the crystal's structure and ground state.", "With spin–orbit coupling a gap in r²SCAN+U is usually too narrow, so it needn't be nearer the real one than the gap without.", "r²SCAN+U can choose the wrong magnetic order, or give one to a crystal that really has none."], "caution": "The crystal's structure or ground state is in some doubt; see the notes after the results.", "structure": {"cell": {"a": 6.496, "b": 8.619, "c": 6.612, "beta": 93.61}, "sites": [["K", "1a", 0, 0, 0], ["Ag", "1b", 0, 0.5, 0], ["Pu", "2l", 0.5, 0.257, 0.5], ["Cl", "2m", 0.2835, 0, 0.6354], ["Cl", "2n", 0.2768, 0.5, 0.6518], ["Cl", "4o", 0.2458, 0.2752, 0.1659]], "relaxed_in": "r²SCAN+U (U = 1 eV on Pu)", "starting_structure": "a calculated one from the Alexandria database"}, "values": {"filled_shells": {"K 3p": {"electrons_per_atom": 6.0, "centre_eV": -12.25, "lower_mark_eV": -12.3, "upper_mark_eV": -12.2}, "Ag 4d": {"electrons_per_atom": 9.9, "centre_eV": -1.64, "lower_mark_eV": -3.2, "upper_mark_eV": -0.5}, "Pu 6d": {"electrons_per_atom": 1.7, "centre_eV": null, "lower_mark_eV": null, "upper_mark_eV": -2.1}, "Pu 5f": {"electrons_per_atom": 5.2, "centre_eV": -0.49, "lower_mark_eV": -2.1, "upper_mark_eV": 0.0}, "Cl 3p": {"electrons_per_atom": 5.4, "centre_eV": -2.66, "lower_mark_eV": -3.8, "upper_mark_eV": -1.4}}, "shares_within_0.3_eV_of_the_valence_band_top_percent": {"Pu 5f": 74, "Cl 3p": 14, "Ag 4d": 10, "Pu 6d": 1, "the rest": 1}, "shares_within_0.3_eV_of_the_conduction_band_bottom_percent": {"Pu 5f": 92, "Cl 3p": 6, "the rest": 2}, "shares_of_the_highest_filled_state_percent": {"Pu 5f": 87, "Cl 3p": 6, "Ag 4d": 6, "the rest": 1}, "shares_of_the_lowest_empty_state_percent": {"Pu 5f": 94, "Cl 3p": 4, "the rest": 1}}, "ground_state": {"method": "r²SCAN+U", "program": "dft", "energy_above_hull_meV_per_atom": 59, "magnetic_order": "antiferromagnetic"}, "notes_on_the_results": {"notes": ["Part of Pu 6d lies far down, among the s bands, which pull its lower mark down to −14.9 eV, and can pull its centre too, which comes out at −5.63 eV, so neither is given as a value.", "The highest energy at which K 3p holds most of the states is −12.17 eV, and the next band begins 7.85 eV above that.", "The remaining notes are on the crystal's structure and ground state.", "The ground state's moments on plutonium are the spins alone, without the orbital moments that spin–orbit coupling brings. The real moments on plutonium, and their order, may be quite different, or they may vanish.", "The electrons with a U may settle in several states, and this is the lowest that a search found in this cell."]}, "run_times": {"this_property": ["r²SCAN+U single point with density of states (12 atoms, 48 k-points, 567-point k-mesh for the density of states, spin-polarised): 2.2 min on 16 vCPUs (Intel Xeon)."]}}